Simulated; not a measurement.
{"formula": "GdAuAl4Ge2", "space_group": "R-3m", "property": "magnetic moments under pressure", "method": {"name": "r²SCAN, from cells of slightly less and more volume with the shape and atoms relaxed, at 0 K", "program": "dft", "known_error": "In our tests of r²SCAN on three strongly magnetic metals, the net moment's fall with pressure was within 12% of the measured one in two of them, but three times too small in YFe₂, and in 29 crystals whose d ln m/d ln V was 1 or more, another meta-GGA found no magnetic order in half, and typically differed by a factor of two in the rest."}, "notes": ["The values leave out spin–orbit coupling.", "The remaining notes are on the crystal's structure and ground state.", "r²SCAN can choose the wrong magnetic order in a metal."], "caution": "The crystal's structure or ground state is in some doubt; see the notes after the results.", "structure": {"cell": {"a": 4.212, "c": 31.13}, "sites": [["Gd", "3a", 0, 0, 0], ["Au", "3b", 0, 0, 0.5], ["Al", "6c", 0, 0, 0.1923], ["Al", "6c", 0, 0, 0.4172], ["Ge", "6c", 0, 0, 0.2769]], "relaxed_in": "r²SCAN", "starting_structure": "a calculated one from the Open Quantum Materials Database"}, "values": {"log_moment_slope_with_log_volume": 0.04, "hydrostatic_bulk_modulus_GPa": 91.0}, "ground_state": {"method": "r²SCAN", "program": "dft", "energy_above_hull_meV_per_atom": 0, "magnetic_order": "ferromagnetic", "kind_of_order_is_decided_in_this_method": false}, "notes_on_the_results": {"notes": ["With 2% less and more volume (steps of 0.02 in ln V), and the shape and atoms relaxed, in the same magnetic order, the pressure changes by +1.90 and −1.74 GPa, which is a bulk modulus of 91.0 GPa. Each 1% of volume changes a by 0.31% and c by 0.38%.", "The integral of the spin density's size, which is 0.93 μB per atom, changes by −0.07% when squeezed and by +0.07% when stretched, so d ln m/d ln V is 0.04. The net moment changes by −0.001 and +0.002 μB per formula unit.", "The remaining notes are on the crystal's structure and ground state.", "The magnetic order is undecided, since the lowest states are too close to rank with confidence."]}, "run_times": {"this_property": ["r²SCAN relaxation in a fixed cell, 5 runs (8 atoms, 722 k-points, spin-polarised): from 13 s (2 steps) to 30 s (4 steps) on 16 vCPUs (AMD EPYC), summing to 1.9 min."]}}